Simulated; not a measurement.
{"formula": "BaAgZnF6", "space_group": "C2", "property": "lattice thermal conductivity", "of": {"temperature_K": 300}, "method": {"name": "harmonic phonons by finite displacements in r²SCAN", "program": "Our DFT code for the forces and phonopy 4.13 for the interpolation, with our own scripts for the force constants and sums", "known_error": "In our tests of r²SCAN, 11 of 136 crystals with a measured structure had an imaginary mode, and in 7 crystals whose lowest mode was at 20i to 73i cm⁻¹, VASP's lay within 9 cm⁻¹ of it."}, "notes": ["Wavevectors q are in the reciprocal axes of the conventional cell. After ≡ comes the shortest equivalent one.", "The remaining notes are on the crystal's structure and ground state.", "r²SCAN can choose the wrong magnetic order, or give one to a crystal that really has none."], "caution": "Some of these results are doubtful; see the notes after them.", "values": {"conductivity_W_per_m_K": null}, "structure": {"cell": {"a": 5.8, "b": 9.417, "c": 5.54, "beta": 92.41}, "sites": [["Ag", "2a", 0, 0, 0], ["Ba", "2b", 0, 0.3284, 0.5], ["Zn", "2a", 0, 0.6594, 0], ["F", "4c", 0.134, 0.827, 0.203], ["F", "4c", 0.1505, 0.5286, 0.2335], ["F", "4c", 0.197, 0.1571, 0.1901]], "relaxed_in": "r²SCAN", "starting_structure": "a calculated one from the Alexandria database"}, "ground_state": {"method": "r²SCAN", "program": "our DFT code", "energy_above_hull_meV_per_atom": 60, "magnetic_order": "ferromagnetic", "kind_of_order_is_decided_in_this_method": false}, "notes_on_the_results": {"notes": ["No conductivity was calculated, since the Boltzmann equation needs every phonon to be real.", "There are imaginary modes at 3 of the 6 wavevectors that were calculated. The lowest calculated mode is 41i cm⁻¹ at q = (1, 0, 1/2) ≡ (0, 1, 1/2). It has 46% of its kinetic energy on F and 36% on Ba. F moves furthest. So the crystal would distort at 0 K, unless zero-point motion prevents it. Heat can make such a structure stable, which harmonic phonons can't show.", "The remaining notes are on the crystal's structure and ground state.", "The magnetic order is undecided, since the lowest states are too close to rank with confidence.", "The gap depends on the order: in r²SCAN and on the same k-points, another state, with opposed spins and no net moment, has a gap that is 0.05 eV wider.", "Without a U, the gap in r²SCAN of a compound with moments on an open d shell can be several times too narrow."]}, "run_times": {"this_property": ["Our DFT code, r²SCAN single point (9 atoms, 192 k-points, spin-polarised): 39 s on 4 vCPUs (AMD EPYC).", "Our DFT code, r²SCAN single point, 130 runs (spin-polarised): from 11 s (9 atoms, 192 k-points) to 39 s (18 atoms, 96 k-points) on 16 vCPUs (AMD EPYC), summing to 55 min.", "Our DFT code, PBEsol+U single point, 5 runs (9 atoms, spin-polarised): from 7 s (32 k-points, light settings) to 32 s (256 k-points) on 4 vCPUs (AMD EPYC), summing to 73 s.", "Our DFT code, PBEsol+U search for the lowest filling of the orbitals, 2 runs (9 atoms, 3×3×3 k-mesh, spin-polarised, light settings): 8 to 9 s each on 4 vCPUs (AMD EPYC).", "Our DFT code, PBEsol+U relaxation (9 atoms, 60 k-points, spin-polarised, 6 steps): 22 s on 4 vCPUs (AMD EPYC).", "Our DFT code, PBEsol+U single point with band energies, 2 runs (9 atoms, 256 k-points, spin-polarised): 17 s (bands at 66 k-points) and 21 s (bands at 127 k-points) on 16 vCPUs (AMD EPYC).", "Our DFT code, PBEsol+U single point with band energies (9 atoms, 256 k-points, bands at 10 k-points, spin-polarised): 26 s on 4 vCPUs (AMD EPYC).", "Our DFT code, PBEsol+U DFPT permittivity and Born charges with their ground state (9 atoms, 5×5×5 k-mesh, further k-points of its own for the field's response, spin-polarised): 33 s on 16 vCPUs (AMD EPYC).", "phonopy, phonon spectrum and thermal properties from given force constants (9 atoms): 3 s on 4 vCPUs (AMD EPYC).", "phonopy, phonon density of states from given force constants (9 atoms): 2 s on 4 vCPUs (AMD EPYC).", "Together these used 15 vCPU-hours."]}}